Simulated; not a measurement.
{"formula": "Sr2Ag2USe5", "space_group": "C2/m", "property": "relaxed structure and formation energy", "method": {"name": "r²SCAN+rVV10", "program": "dft", "known_error": "On compounds of Pa to Cm in our tests, with or without rVV10, it missed over 50 measured formation enthalpies by 0.07 to 0.08 eV per atom and 147 volumes by 2.2% on average. Its competing phases and elements may have used any of our builds. Put on one zero, their energies agreed within 0.13 meV per atom in nine of ten, but about one magnetic run in fifty ended in another state."}, "notes": ["A learned potential took the relaxation's first steps, and DFT finished it. No distortion of lower symmetry was looked for, except any that an order of spins or orbitals brings, so the crystal may be unstable against one.", "The values with spin–orbit coupling rest on a further run, with no atom moved and the spins started along c. All the others leave it out. With Pa to Cm we haven't tested the coupling's effect on the formation energy against measurement, and it can differ much between functionals and between programs.", "The hull is built from a list of measured and predicted phases of these elements, in the same method. Most of those were relaxed by a learned potential and then loosely by DFT, which in a few left the potential's cell as it was.", "In our tests the cohesive energies of 22 transition metals missed by 0.4 eV per atom on average, and a compound carries its elements' errors in proportion.", "In our tests the cohesive energies of Th to Cm missed by up to 1 eV per atom.", "A label such as Se1 counts that element's sites, in the structure's order.", "Our list of phases has no other structure of this formula, so none was compared.", "A partly filled 5f shell has several states in r²SCAN, and a calculation can end in one that is up to 0.1 eV per atom above the lowest, with another gap and another ranking of the magnetic orders.", "The moments on uranium are the spins alone, without the orbital moment, which opposes the spin and is usually as large or larger. The real moments on uranium, and their order, may be quite different, or they may vanish.", "Uranium has no stable isotope, so this crystal is radioactive.", "Its gap is called direct or indirect in the zone of the magnetic cell, which is twice as large as the crystal's primitive cell and folds its bands. r²SCAN puts the filled 5f levels of uranium too high and the empty ones too low, so the real gap may be much wider than r²SCAN's.", "With spin–orbit coupling a gap in r²SCAN+rVV10 is usually too narrow, so it needn't be nearer the real one than the gap without.", "r²SCAN+rVV10 can choose the wrong magnetic order, or give one to a crystal that really has none."], "caution": "Some of these results are doubtful; see the notes after them.", "structure": {"cell": {"a": 14.037, "b": 4.216, "c": 10.279, "beta": 120.4}, "sites": [["Ag", "4i", 0.4145, 0, 0.6752], ["Sr", "4i", 0.1602, 0, 0.7281], ["U", "2a", 0, 0, 0], ["Se", "2d", 0, 0.5, 0.5], ["Se", "4i", 0.1826, 0, 0.2927], ["Se", "4i", 0.3851, 0, 0.062]], "relaxed_in": "r²SCAN+rVV10", "before_relaxation": {"source": "a calculated one, made by putting other elements into a structure from the Materials Project or the Crystallography Open Database and relaxing it with the learned potential PET-OMat", "space_group": "C2/m", "cell": {"a": 14.134, "b": 4.22, "c": 10.441, "beta": 119.22}, "sites": [["Ag", "4i", 0.4213, 0, 0.6844], ["Sr", "4i", 0.1596, 0, 0.7248], ["U", "2a", 0, 0, 0], ["Se", "2d", 0, 0.5, 0.5], ["Se", "4i", 0.1788, 0, 0.2851], ["Se", "4i", 0.3854, 0, 0.0604]]}}, "values": {"formation_energy_eV_per_atom": -1.454, "energy_above_hull_meV_per_atom": 8, "cohesive_energy_eV_per_atom": 4.43, "band_gap_eV": 0.56, "gap_is_direct": false, "least_direct_gap_eV": 0.82, "density_g_per_cm3": 6.48, "volume_Å3_per_atom": 26.23, "magnetic_order": "antiferromagnetic", "kind_of_order_is_decided_in_this_method": false, "net_moment_μB_per_formula_unit": 0.0, "formation_energy_with_spin_orbit_eV_per_atom": -1.452, "band_gap_with_spin_orbit_eV": 0.4, "dimensions_of_bonding": 3, "is_polar": false, "nearest_neighbours_Å": {"Ag–Se": 2.62, "U–Se": 2.8, "Sr–Se": 3.11}, "neighbours": {"Ag": "4 Se (3 at 2.62 and 1 at 2.74 Å) [AgSe₄, with angles of 95, 102, 107 and 122°]", "Sr": "7 Se at 3.11 to 3.30 Å", "U": "6 Se (2 at 2.80 and 4 at 2.91 Å) [USe₆ octahedron, angles 86 to 94°]", "Se1": "2 Ag at 2.62 Å (180° apart) and 4 Sr at 3.11 Å", "Se2": "2 Ag at 2.62 Å, 1 U at 2.80 Å and 2 Sr at 3.14 Å", "Se3": "1 Ag at 2.74 Å, 2 U at 2.91 Å and 3 Sr (1 at 3.28 and 2 at 3.30 Å)"}, "shortest_distances_of_other_pairs_Å": {"Ag–U": 3.6, "Ag–Sr": 3.84}, "lowest_mixture_of_other_formulas": [{"formula": "SrU2Se5", "space_group": "P2_1/c", "share_of_atoms": 0.4, "formation_energy_eV_per_atom": -1.772, "structure_is_by_analogy": true}, {"formula": "Ag2Se", "space_group": "P2_12_12_1", "share_of_atoms": 0.3, "formation_energy_eV_per_atom": -0.125, "structure_is_from": "the Materials Project"}, {"formula": "SrSe", "space_group": "Fm-3m", "share_of_atoms": 0.3, "formation_energy_eV_per_atom": -2.388, "structure_is_from": "the Materials Project"}], "energy_above_that_mixture_meV_per_atom": 8}, "notes_on_the_results": {"notes": ["Through its 4 Se, Ag shares edges with 3 Sr and 2 U, and corners with 3 Ag (Ag–Se–Ag 107 to 180°) and 5 Sr. Through its 7 Se, Sr shares faces with 2 Sr, edges with 3 Ag, 3 Sr and 3 U, and corners with 5 Ag, 2 Sr and 2 U. Through its 6 Se, U shares edges with 4 Ag, 6 Sr and 2 U, and corners with 4 Sr.", "The formation energy is relative to fcc Ag, fcc Sr (ferromagnetic in r²SCAN+rVV10, unlike the real metal; the moments lower that metal by about 8 meV per Sr atom), α-U and trigonal Se.", "The magnetic order is undecided, since the lowest states are too close to rank with confidence.", "The gap depends on the order: in r²SCAN+rVV10 and on the same k-points, another state, with a net moment of 2.0 μB per formula unit, has a gap that is 0.06 eV narrower.", "Its band edges weren't searched for again with spin–orbit coupling, so its gap with that may be too wide."]}, "run_times": {"relaxation_and_ground_state": ["r²SCAN+rVV10 single point, 2 runs (10 atoms): 18 s (81 k-points, light settings) and 24 s (36 k-points, spin-polarised) on 4 vCPUs (Intel Xeon).", "r²SCAN+rVV10 single point, 14 runs (spin-polarised): from 8 s (10 atoms, 96 k-points, light settings) to 2.3 min (20 atoms, 48 k-points, light settings) on 16 vCPUs, summing to 7.5 min.", "r²SCAN+rVV10 relaxation (10 atoms, 81 k-points, spin-polarised, 8 steps): 2.9 min on 16 vCPUs (Intel Xeon).", "r²SCAN+rVV10 single point with band energies, 3 runs (20 atoms, spin-polarised): from 26 s (24 k-points, bands at 12 k-points) to 79 s (80 k-points, bands at 99 k-points) on 16 vCPUs, summing to 3.0 min.", "r²SCAN+rVV10+SOC single point with band energies (20 atoms, 24 k-points, bands at 12 k-points): 84 s on 16 vCPUs (Intel Xeon).", "Together these used 4.0 vCPU-hours."]}}